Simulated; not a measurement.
{"material": "amorphous SiO₂/largely crystalline HfO₂ with an oxide layer of 75% Lu and 25% Al", "family": "dipole layers between amorphous silica and largely crystalline hafnia", "design": {"dopant": "Al", "codopant": "Lu", "share": 75}, "added_cations_1e14_per_cm2": {"Al": 1.81, "Lu": 5.44}, "method": "Learned potentials made this structure. NEP89 quenched the two films, and PET-MAD relaxed them, and then, with every mass set to 25 u, melted the middle of the stack at 5000 K, held it at 3200 K for 4.5 ps, cooled it to 1400 K in 9 ps and then to 100 K, and relaxed it. r²SCAN at 500 eV (PAW, Γ point, dipole correction) then relaxed it for up to 12 steps, towards 0.12 eV/Å. Atoms tagged 0 stayed where the potentials put them, and those tagged 2 moved as one body. The undoped stacks' and crystalline oxides' values were calculated beforehand in the DFT code, with the same PAW files. A threshold shift is the vacuum step of a blank, which is the same stack with a layer of HfO₂, less this stack's.", "check_against_measurements": "This method missed its check: for six elements, differences between mean shifts were 0.32 V off, where 0.25 was allowed and predicting no change gives 0.44. That supports a large change's direction, and not its size. The other quantities are unchecked. Measured with Al alone, in other stacks: +40 mV for each 10¹⁴/cm² (Suarez-Segovia et al., IEEE Electron Device Letters), and +0.12 V for 0.56 nm of its oxide (Zheng et al., IEEE Transactions on Electron Devices, 2022). No measured shift was compared for Lu.", "limits": "There is no silicon channel, gate metal or fixed charge, and the layer was put at the interface by hand. The potentials have no explicit long-range electrostatics. PET-MAD's energies favour large dipoles more than r²SCAN's do, so it probably exaggerates differences between layers. The slab's free faces can set its gap. The melt's height is fixed by an assumed volume for each oxide, which the added thickness mostly repeats.", "note": "This is one small glass. Its step scatters from glass to glass by 0.6 to 1.2 V, depending on the layer, so only the mean of many is a prediction. A state's shares are as the DFT code divides it among the atoms, and another division would give other shares.", "zero_of_the_shifts": "The blank only adds HfO₂ to HfO₂, which should shift nothing, yet its vacuum step lies 0.26 ± 0.05 V from that of the stack with no layer, for an unknown cause. So the zero of these shifts is unsure by about that much, and those from the blank were mostly more negative than the measured ones. This layer's mean shift is negative from the blank and positive from the stack with no layer, so the calculation doesn't show which way it moves a threshold.", "threshold_shift_of_all_cells_V": {"mean": -0.116, "standard_error": 0.075, "cells": 128, "mean_from_the_stack_with_no_layer": 0.149}, "r2SCAN": {"vacuum_step_hafnia_less_silica_eV": -1.53, "slab_gap_eV": 3.868, "highest_filled_state_shares": {"O": 0.85, "Si": 0.0, "Hf": 0.02, "Lu": 0.12, "Al": 0.0}, "lowest_empty_state_shares": {"O": 0.39, "Si": 0.0, "Hf": 0.61, "Lu": 0.0, "Al": 0.0}, "threshold_shift_V": 0.115, "largest_force_left_eV_per_angstrom": 0.773, "dopants": {"Al": {"effective_coordination_number": 4.43, "oxygen_bond_angstrom": 1.783, "share_of_its_oxygens_on_Si": 0.5, "share_of_its_oxygens_on_Hf": 0.25}, "Lu": {"effective_coordination_number": 5.04, "oxygen_bond_angstrom": 2.205, "share_of_its_oxygens_on_Si": 0.48, "share_of_its_oxygens_on_Hf": 0.43}}, "Si_O_Si_bridges": 42, "oxygens_on_one_Si": 12, "O_O_bonds": 0}, "structure_from_the_learned_potentials": {"cell_angstrom": [10.5, 10.5, 29.0], "elements": "O O O O O Si Si O Si Si Si O Si Si O O O Si O Si Si O O Si Si Si O O O O O Si O O O O O O O O Si O O O Si O O O O O O O O Si O O O Si Si O Si Si Si O Si O Si O O O O O Hf O O O Hf O Hf O O O O O O O Hf O O O Hf Hf O O O O Hf O O O O O O Hf Hf O Hf O Hf O O Hf O O Hf Hf O O Hf O Hf O Hf O Hf O Hf O O Hf O Hf O O Hf O O O O O O O Hf Hf O O O Lu O O Lu O Al O Al O O O O Lu O Lu Lu Lu", "tags": "10101100000011110010110100110001001100111010000101011100101101001011011021122222121211221221222121211111111222211122211221121112221212122121121111111111111111111111", "positions_angstrom": [[9.359, 7.439, 10.023], [6.463, 9.793, 5.29], [7.343, 0.636, 14.698], [7.145, 3.904, 5.671], [7.208, 8.611, 14.149], [9.357, 0.804, 9.065], [5.062, 9.721, 6.128], [4.737, 3.018, 6.214], [2.286, 0.317, 6.208], [1.471, 7.931, 7.477], [6.609, 5.971, 8.564], [3.157, 4.156, 7.944], [1.597, 7.991, 12.876], [8.581, 6.184, 10.686], [1.213, 8.158, 9.075], [2.503, 6.721, 12.658], [5.326, 6.929, 8.189], [5.747, 4.28, 6.406], [0.648, 8.48, 11.667], [3.699, 2.698, 7.404], [0.06, 8.531, 10.15], [4.527, 0.792, 10.884], [3.79, 0.089, 5.572], [6.464, 9.746, 14.971], [8.681, 3.822, 6.239], [6.807, 9.943, 8.558], [9.952, 10.016, 9.859], [4.923, 9.04, 12.155], [4.597, 8.189, 6.019], [6.177, 4.528, 7.957], [0.676, 4.201, 8.583], [4.124, 2.222, 10.189], [8.748, 3.639, 7.859], [8.982, 10.395, 5.351], [8.485, 6.401, 12.247], [6.995, 5.971, 10.146], [1.889, 9.407, 6.92], [8.011, 6.479, 7.843], [9.753, 2.208, 9.788], [7.725, 0.739, 8.98], [2.164, 4.118, 9.272], [4.516, 2.015, 8.623], [3.489, 5.61, 15.968], [9.978, 0.842, 7.567], [9.97, 1.032, 5.952], [5.452, 10.163, 7.668], [8.366, 7.775, 5.528], [4.822, 3.418, 11.007], [2.732, 6.909, 7.225], [9.291, 1.584, 13.13], [0.962, 0.732, 5.344], [2.201, 2.896, 13.677], [2.52, 2.663, 10.076], [4.146, 9.024, 13.585], [9.45, 2.54, 5.592], [2.49, 1.681, 7.082], [6.886, 0.488, 12.082], [7.912, 9.303, 5.869], [5.67, 10.206, 11.291], [6.302, 9.402, 10.004], [9.066, 6.73, 6.583], [7.723, 1.359, 13.186], [4.341, 6.862, 6.879], [4.889, 5.607, 5.974], [10.409, 6.147, 14.684], [9.337, 5.275, 5.901], [9.738, 3.704, 9.141], [4.309, 4.582, 13.688], [0.046, 7.358, 6.913], [2.296, 5.204, 10.399], [9.246, 4.744, 10.293], [7.828, 9.237, 7.503], [9.516, 9.441, 22.17], [3.888, 7.711, 17.759], [3.968, 2.447, 20.062], [0.129, 0.692, 21.89], [6.848, 7.691, 23.26], [5.697, 2.441, 23.7], [4.257, 2.439, 22.18], [2.888, 9.433, 23.642], [9.274, 9.481, 20.07], [0.444, 5.942, 23.706], [1.529, 9.437, 19.943], [5.697, 5.945, 23.7], [4.341, 0.634, 18.242], [8.933, 5.983, 19.921], [6.849, 4.192, 23.266], [2.887, 5.936, 23.654], [4.026, 9.263, 19.973], [0.13, 4.19, 21.893], [9.514, 2.442, 22.172], [2.699, 7.674, 19.552], [2.851, 0.69, 21.695], [5.377, 4.189, 21.884], [2.888, 2.432, 23.659], [1.322, 7.87, 17.878], [9.515, 5.942, 22.169], [1.542, 2.586, 19.248], [0.445, 2.439, 23.71], [3.903, 4.117, 18.067], [9.314, 2.401, 20.009], [9.353, 2.614, 16.023], [6.527, 4.427, 18.383], [5.348, 2.522, 18.381], [10.376, 6.104, 18.122], [7.064, 1.559, 17.733], [0.144, 9.495, 18.504], [5.378, 7.688, 21.874], [4.26, 5.938, 22.179], [2.854, 7.677, 21.694], [8.136, 2.445, 23.638], [7.93, 7.867, 19.591], [9.448, 0.58, 18.021], [3.927, 5.995, 20.009], [1.597, 7.687, 23.279], [1.595, 4.186, 23.286], [8.105, 4.191, 21.681], [4.169, 7.714, 14.58], [5.131, 5.82, 17.684], [8.104, 0.696, 21.68], [6.845, 0.692, 23.263], [9.272, 7.834, 18.08], [2.695, 0.72, 19.476], [8.136, 9.442, 23.63], [2.702, 4.18, 19.641], [1.442, 2.804, 16.272], [7.988, 0.856, 19.47], [2.852, 4.179, 21.702], [0.446, 9.439, 23.707], [4.262, 9.438, 22.172], [6.74, 2.441, 19.98], [1.597, 0.687, 23.281], [1.405, 5.797, 19.379], [0.133, 7.692, 21.885], [8.106, 4.018, 19.582], [5.697, 9.441, 23.693], [8.137, 5.945, 23.632], [0.569, 5.982, 16.21], [8.107, 7.689, 21.678], [6.811, 9.654, 19.484], [6.278, 7.294, 18.657], [5.375, 0.691, 21.878], [0.119, 2.299, 17.628], [5.299, 9.249, 18.232], [7.017, 2.828, 13.501], [4.946, 10.156, 14.438], [5.175, 2.723, 16.299], [2.458, 4.646, 12.422], [6.175, 6.187, 13.392], [0.74, 7.578, 14.28], [7.244, 2.494, 15.822], [6.016, 5.863, 16.008], [4.896, 6.045, 14.632], [2.532, 9.261, 13.398], [7.682, 6.991, 13.715], [0.392, 4.905, 13.765], [9.672, 4.202, 18.167], [6.277, 9.463, 16.542], [1.445, 0.442, 17.876], [0.199, 2.782, 14.298], [8.858, 6.394, 14.869], [3.325, 3.439, 15.458], [2.409, 7.357, 16.012], [6.04, 4.344, 12.391]]}, "structure_after_r2SCAN": {"cell_angstrom": [10.5, 10.5, 29.0], "elements": "O O O O O Si Si O Si Si Si O Si Si O O O Si O Si Si O O Si Si Si O O O O O Si O O O O O O O O Si O O O Si O O O O O O O O Si O O O Si Si O Si Si Si O Si O Si O O O O O Hf O O O Hf O Hf O O O O O O O Hf O O O Hf Hf O O O O Hf O O O O O O Hf Hf O Hf O Hf O O Hf O O Hf Hf O O Hf O Hf O Hf O Hf O Hf O O Hf O Hf O O Hf O O O O O O O Hf Hf O O O Lu O O Lu O Al O Al O O O O Lu O Lu Lu Lu", "tags": "10101100000011110010110100110001001100111010000101011100101101001011011021122222121211221221222121211111111222211122211221121112221212122121121111111111111111111111", "positions_angstrom": [[9.369, 7.48, 9.939], [6.463, 9.793, 5.29], [7.193, 0.804, 14.572], [7.145, 3.904, 5.671], [7.203, 8.698, 14.101], [9.377, 0.806, 9.077], [5.062, 9.721, 6.128], [4.737, 3.018, 6.214], [2.286, 0.317, 6.208], [1.471, 7.931, 7.477], [6.609, 5.971, 8.564], [3.157, 4.156, 7.944], [1.556, 7.756, 12.832], [8.62, 6.242, 10.654], [1.25, 8.168, 9.06], [2.479, 6.46, 12.839], [5.326, 6.929, 8.189], [5.747, 4.28, 6.406], [0.765, 8.371, 11.591], [3.699, 2.698, 7.404], [0.096, 8.539, 10.115], [4.4, 0.747, 10.848], [3.79, 0.089, 5.572], [6.455, 9.872, 14.906], [8.681, 3.822, 6.239], [6.807, 9.943, 8.558], [10.023, 10.045, 9.879], [4.814, 8.971, 12.092], [4.597, 8.189, 6.019], [6.177, 4.528, 7.957], [0.676, 4.201, 8.583], [4.067, 2.192, 10.17], [8.748, 3.639, 7.859], [8.982, 10.395, 5.351], [8.538, 6.566, 12.196], [7.007, 5.962, 10.155], [1.889, 9.407, 6.92], [8.011, 6.479, 7.843], [9.758, 2.226, 9.783], [7.744, 0.715, 9.014], [2.163, 4.181, 9.236], [4.516, 2.015, 8.623], [3.492, 5.431, 15.711], [9.978, 0.842, 7.567], [9.97, 1.032, 5.952], [5.452, 10.163, 7.668], [8.366, 7.775, 5.528], [4.761, 3.418, 10.953], [2.732, 6.909, 7.225], [9.253, 1.303, 12.841], [0.962, 0.732, 5.344], [2.172, 2.824, 13.387], [2.486, 2.738, 10.097], [4.184, 8.835, 13.59], [9.45, 2.54, 5.592], [2.49, 1.681, 7.082], [6.744, 0.467, 12.02], [7.912, 9.303, 5.869], [5.558, 10.163, 11.248], [6.243, 9.377, 9.974], [9.066, 6.73, 6.583], [7.682, 1.33, 13.054], [4.341, 6.862, 6.879], [4.889, 5.607, 5.974], [10.255, 5.92, 14.443], [9.337, 5.275, 5.901], [9.737, 3.717, 9.136], [4.456, 4.402, 13.492], [0.046, 7.358, 6.913], [2.362, 5.34, 10.27], [9.245, 4.78, 10.276], [7.828, 9.237, 7.503], [9.254, 9.187, 21.757], [3.668, 7.533, 17.402], [3.676, 2.228, 19.677], [-0.134, 0.437, 21.478], [6.585, 7.437, 22.848], [5.434, 2.187, 23.287], [3.994, 2.185, 21.768], [2.626, 9.179, 23.23], [9.052, 9.24, 19.647], [0.182, 5.688, 23.293], [1.275, 9.2, 19.526], [5.434, 5.69, 23.287], [4.158, 0.426, 17.912], [8.668, 5.723, 19.494], [6.586, 3.938, 22.853], [2.624, 5.682, 23.241], [3.774, 9.032, 19.594], [-0.133, 3.935, 21.481], [9.251, 2.187, 21.76], [2.422, 7.456, 19.136], [2.588, 0.436, 21.282], [5.114, 3.935, 21.472], [2.625, 2.178, 23.246], [1.109, 7.644, 17.443], [9.252, 5.687, 21.756], [1.249, 2.351, 18.836], [0.182, 2.184, 23.297], [3.599, 3.805, 17.652], [9.088, 2.133, 19.656], [9.196, 2.54, 15.54], [6.053, 4.301, 18.418], [5.138, 2.321, 18.063], [10.137, 5.855, 17.712], [7.27, 2.151, 17.521], [-0.091, 9.264, 18.057], [5.115, 7.433, 21.462], [3.997, 5.683, 21.767], [2.592, 7.423, 21.282], [7.873, 2.191, 23.225], [7.725, 7.624, 19.176], [9.197, 0.335, 17.57], [3.69, 5.754, 19.53], [1.334, 7.432, 22.867], [1.332, 3.932, 22.873], [7.842, 3.937, 21.268], [4.376, 7.517, 14.53], [4.839, 5.573, 17.476], [7.842, 0.441, 21.268], [6.582, 0.438, 22.851], [9.051, 7.589, 17.665], [2.442, 0.498, 19.062], [7.873, 9.188, 23.218], [2.391, 3.906, 19.239], [1.286, 2.532, 15.906], [7.779, 0.639, 19.088], [2.589, 3.925, 21.289], [0.183, 9.185, 23.294], [3.999, 9.184, 21.759], [6.414, 2.054, 19.729], [1.334, 0.433, 22.869], [1.145, 5.581, 18.998], [-0.13, 7.438, 21.473], [7.822, 3.693, 19.147], [5.434, 9.187, 23.281], [7.874, 5.691, 23.22], [0.545, 5.64, 15.879], [7.844, 7.435, 21.266], [6.58, 9.438, 19.176], [6.06, 7.118, 18.222], [5.112, 0.437, 21.466], [-0.156, 2.07, 17.17], [5.087, 9.045, 17.922], [7.166, 2.91, 13.204], [4.872, 10.052, 14.407], [5.054, 2.375, 16.021], [2.715, 4.431, 12.169], [6.28, 6.108, 13.363], [0.503, 7.399, 14.067], [7.076, 3.044, 15.52], [6.004, 5.262, 15.891], [4.965, 5.791, 14.518], [2.52, 8.916, 13.565], [7.684, 7.08, 13.663], [0.048, 4.717, 13.43], [9.41, 3.977, 17.745], [6.352, 9.604, 16.486], [1.231, 0.2, 17.463], [0.116, 2.629, 13.928], [8.747, 6.332, 14.828], [3.235, 3.214, 15.238], [2.313, 7.153, 15.608], [6.173, 4.402, 12.118]]}, "run_times": ["melt and quench of 2 cells with the learned potential PET-MAD, 64 runs (164 atoms): 2,341 to 5,345 s each on 4 vCPUs (AMD EPYC, Intel Xeon).", "r²SCAN relaxation, 128 runs (164 atoms): 129 to 1,800 s each on 16 vCPUs (AMD EPYC, Intel Xeon).", "HSE06 single point, 4 runs (164 atoms): 453 to 1,175 s each on 16 vCPUs (AMD EPYC, Intel Xeon)."]}